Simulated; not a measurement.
{"step": "CH2CHC(C)O* + O* → CHCHC(C)O* + OH*", "face": "Mo(321)", "about": "Part of a network of reactions for the thermal atomic layer deposition of Mo on itself. The slab was cut from the crystal at rev-vdW-DF2's lattice (a = 3.149 Å), and is 8.2 Å thick, with its lowest 45% of atoms held. It has narrow (110) terraces, between close-packed steps. In rev-vdW-DF2's tests of this slab with Cl, CO and an adatom, a finer k-mesh than the energies' moved an energy of adsorption by up to 0.02 eV (0.9%), a wider cell (where the site was the same) by 0.010 eV (0.5%), and more held layers by 0.007 eV (0.4%), where the percentages are of those energies' mean size.", "method": "Plane-wave PAW DFT in our DFT code. rev-vdW-DF2 made the structures and vibrations, from starts that learned potentials proposed, and r²SCAN+rVV10, optB88-vdW and RPBE are single points on those structures. optB88-vdW is close kin to rev-vdW-DF2, so their agreement shows little, and RPBE has no dispersion, so it binds large fragments too weakly. A star marks what is adsorbed. Each fragment is alone in its cell on a clean face, where a film that grows is crowded and rough. Energies are electronic, with no zero-point energy unless they say so. The slab is Mo66, with its lowest 30 atoms held, in a cell of 1.11 nm² by 25 Å, with a dipole correction. Its k-mesh is 2×2 shifted for structures and 3×3 for energies, which are extrapolated from a Gaussian smearing of 0.2 eV. Each energy had a search for lower electronic states. rev-vdW-DF2's also tested for a magnet, and the other methods have spin only where it found one. Wavenumbers are with the slab held still, so by the reduced mass the stretch of a bond to one of its atoms is too low, by up to about half where that atom is much the lighter. Reactants and products are each at their lowest found, and apart, from runs that aren't among those timed here. Atoms count as bonded within 1.22 times the sum of their covalent radii plus 0.1 Å, and hollows of different stacking aren't told apart.", "search": "The learned potential PET-MAD began 18 scans and 40 guesses with the bonds half made, and refined the lowest, which it also tried at 24 other places. Another learned potential climbed from 32 copies of the lowest tops. DFT tried 2 of the lowest paths, and a lower one may exist. Moves between sites and conformers are taken to be faster than the step. One calculator jumped between all these structures, which is the likely cause of any warning on its trajectory's energy.", "known_errors": ["Against 15 barriers of small molecules on Ru, Rh, Ir and NiAl, derived from measurements (three are those of functionals that match molecular beams, one of them RPBE), the mean absolute error was 0.41 eV (46% of the mean size) in rev-vdW-DF2, 0.50 (55%) in r²SCAN+rVV10, 0.35 (39%) in optB88-vdW and 0.16 (18%) in RPBE. On average rev-vdW-DF2 put the 7 from the gas 0.56 eV (77%) too low, the 5 splittings on the surface 0.29 eV (31%) too low and the 3 recombinations 0.28 eV (22%) too high. In rev-vdW-DF2, 29 differences between them of over 0.2 eV (0.87 on average) were 58% off, and 86% had the right sign. So rev-vdW-DF2 missed our pass mark (0.2 eV and 25%, with differences under 50% off and 85% right in sign). RPBE met it. Trends between faces are barely tested. No measured case had a halogen, a precursor or a large ligand, or was on Mo or a silicide.", "A random 162 steps were searched again on PET-MAD alone, about three times as hard and from another seed. In rev-vdW-DF2 its top was over 0.1 eV lower (about 14% of a typical barrier) in 24, and that much higher in 11. Only 10 of the lower ones were converged saddles that lead to the products, and those were at most 0.5 eV lower.", "As a test of the program alone, VASP made r²SCAN+rVV10 single points on the same structures for 1099 steps of smaller fragments without spin. Its barriers differed from our DFT code's by a mean 0.004 eV (0.6% of their mean size), and by at most 0.03."], "outcome": "The top is a saddle that was converged on DFT's forces, with a negative curvature along its mode. DFT relaxations from its two sides gave the structures before and after it. Those could stop at 0.05 eV/Å, so either may be a shelf and no true minimum.", "top_above_the_reactants_eV": {"rev-vdW-DF2": 1.18, "r²SCAN+rVV10": 1.27, "optB88-vdW": 1.35, "RPBE": 1.53, "range": "0.35 eV, 26% of their mean size (0.17 eV without RPBE)"}, "reaction_energy_eV": {"rev-vdW-DF2": 0.21, "r²SCAN+rVV10": 0.23, "optB88-vdW": 0.31, "RPBE": 0.43, "range": "0.22 eV, 75% of their mean size (0.10 eV without RPBE)", "signs": "agree"}, "rates": {"about": "By transition-state theory, at kT/h over the highest in free energy of the top and the two sides, with no tunnelling, diffusion or count of equivalent paths. Where two fragments meet, a constant is per site, and is to be multiplied by both coverages. The adsorbate's atoms vibrate harmonically on a rigid slab, with imaginary modes and those under 50 cm⁻¹ raised to that, which understates the entropy of what is loosely bound.", "°C": [200, 300, 400], "forward": {"rev-vdW-DF2_zero_point_change_to_the_top_eV": -0.18, "rev-vdW-DF2_prefactor_over_the_top_at_300_°C_per_s": "2.5e+12", "log10_rate_constant_per_s": {"rev-vdW-DF2": [1.8, 3.7, 5.0], "r²SCAN+rVV10": [0.8, 2.9, 4.3], "optB88-vdW": [0.0, 2.2, 3.7], "RPBE": [-2.0, 0.5, 2.3], "range": [3.8, 3.2, 2.7], "range_without_RPBE": [1.8, 1.5, 1.3]}}, "backward": {"rev-vdW-DF2_zero_point_change_to_the_top_eV": -0.12, "rev-vdW-DF2_prefactor_over_the_top_at_300_°C_per_s": "1.7e+12", "log10_rate_constant_per_s": {"rev-vdW-DF2": [3.2, 4.8, 5.9], "r²SCAN+rVV10": [2.5, 4.2, 5.3], "optB88-vdW": [2.4, 4.1, 5.3], "RPBE": [1.8, 3.6, 4.9], "range": [1.4, 1.2, 1.0], "range_without_RPBE": [0.8, 0.7, 0.6]}}}, "in_rev-vdW-DF2": {"apart": {"CH2CHC(C)O*": "C to 4 Mo; C to 1 Mo (×2); O to 1 Mo; C to 2 Mo", "O*": "O to 3 Mo", "CHCHC(C)O*": "C to 3 Mo (×2); C to 2 Mo; O to 2 Mo; C to 1 Mo; H to 1 Mo", "OH*": "O to 2 Mo"}, "along_the_path": {"before": {"eV_against_the_top_on_the_structures_mesh": -0.68, "parting_C6–H8_Å": 1.13, "forming_H8–O9_Å": 2.18, "bonded": "C to 4 Mo; C to 3 Mo (×2); O to 2 Mo (×2); C to 1 Mo; H to 1 Mo"}, "top": {"eV_against_the_top_on_the_structures_mesh": 0.0, "parting_C6–H8_Å": 1.39, "forming_H8–O9_Å": 1.25, "bonded": "C to 4 Mo; C to 3 Mo (×2); O to 2 Mo (×2); C to 1 Mo"}, "after": {"eV_against_the_top_on_the_structures_mesh": -0.63, "parting_C6–H8_Å": 2.84, "forming_H8–O9_Å": 0.98, "bonded": "C to 4 Mo; C to 2 Mo; O to 2 Mo (×2); C to 1 Mo; C to 3 Mo"}}, "at_the_top": {"bonds_to_the_slab_Å": {"C1–Mo(s)": [2.11, 2.16, 2.19, 2.4], "C2–Mo(s)": [2.34, 2.54, 2.69], "O3–Mo(s)": [2.07, 2.18], "C4–Mo(s)": [2.19], "C6–Mo(s)": [2.27, 2.3, 2.44], "O9–Mo(s)": [1.96, 2.08]}, "own_bonds_Å": {"C1–C2": 1.43, "C2–O3": 1.43, "C2–C4": 1.5, "C4–H5": 1.1, "C4–C6": 1.51, "C6–H7": 1.13, "C6–H8": 1.39, "H8–O9": 1.25}, "bader_charge_e": -3.12, "bader_charges_e": {"C1": -0.88, "C2": 0.26, "O3": -1.01, "C4": -0.19, "H5": 0.04, "C6": -0.7, "H7": -0.0, "H8": 0.41, "O9": -1.05}, "work_function_eV": {"clean": 4.45, "with_it": 4.65}, "d_band_centre_of_the_bonded_atoms_when_clean_eV": -0.2, "largest_move_of_a_slab_atom_Å": 0.16, "wavenumbers_cm-1": "1391i 243 251 291 329 347 353 361 434 470 512 522 569 611 640 718 735 783 895 1004 1074 1085 1205 1235 1261 2679 2981", "structure_Å": "C1 0.00 0.00 0.11; C2 -1.11 0.56 0.83; O3 -1.88 -0.45 1.49; C4 -1.16 2.02 1.18; H5 -0.76 2.30 2.16; C6 -2.30 2.86 0.64; H7 -2.50 3.75 1.31; H8 -3.35 2.07 1.09; O9 -4.18 1.22 1.48; Mo(s) -1.38 0.54 -1.50; Mo(s) 0.69 -1.34 -1.44; Mo(s) 1.59 1.12 -0.71; Mo(s) -1.30 -2.02 0.09; Mo(s) -3.43 -0.20 0.14; Mo(s) -0.41 3.06 -0.60; Mo(s) -3.33 2.47 -1.37; Mo(s) -2.37 4.92 -0.65; Mo(s) -5.50 1.64 0.10"}}, "run_times": ["a search for a fragment's poses with the learned potential PET-MAD (74 atoms): 385 s on 16 vCPUs (AMD EPYC).", "a search for a step's saddles with the learned potential PET-MAD (75 atoms): 932 s on 16 vCPUs (AMD EPYC).", "rev-vdW-DF2 search for a saddle and its ends in our DFT code, with the learned potential PET-MAD choosing the steps (75 atoms): 1,555 s on 16 vCPUs (Intel Xeon).", "rev-vdW-DF2 relaxation of a slab in our DFT code (66 atoms): 29 s on 16 vCPUs (AMD EPYC).", "rev-vdW-DF2 single point on a slab in our DFT code, with a search for lower electronic states, 3 runs (66 to 75 atoms): 16 to 512 s each on 16 vCPUs (AMD EPYC, Intel Xeon).", "r²SCAN+rVV10 single point on a slab in our DFT code, with a search for lower electronic states, 2 runs (66 to 75 atoms): 117 to 134 s each on 16 vCPUs (AMD EPYC).", "optB88-vdW single point on a slab in our DFT code, with a search for lower electronic states, 2 runs (66 to 75 atoms): 36 to 89 s each on 16 vCPUs (AMD EPYC, Intel Xeon).", "RPBE single point on a slab in our DFT code, with a search for lower electronic states, 2 runs (66 to 75 atoms): 34 to 124 s each on 16 vCPUs (AMD EPYC, Intel Xeon).", "searches for saddles and their ends with a learned potential, and not DFT (75 atoms): 19 s on one shared H100.", "rev-vdW-DF2 force constants of an adsorbate by finite differences in our DFT code, 2 runs (75 atoms): 357 to 538 s each on 16 vCPUs (AMD EPYC)."]}